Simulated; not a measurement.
{"formula": "LiSrAlF6", "space_group": "P-31c", "property": "the elastic constants, and the bulk, shear and Young's moduli", "method": {"name": "small strains, starting from the crystal as relaxed in LDA", "program": "our DFT code", "run_in": "LDA", "as_run": ["Our DFT code strained the relaxed crystal, in LDA."], "in_general": "The cell is strained slightly along each independent direction, its atoms are relaxed, and the elastic constants are read from the stresses, in the ground state's own method and magnetic order. The moduli are Hill's means for a dense polycrystal at 0 K. They say how a perfect crystal gives at first, and nothing of when it yields or breaks. Our DFT code, VASP or ABINIT gives the forces and stresses, and our own scripts fit the constants to them. Outside our DFT code they also relax the atoms, and they correct VASP's stress for its cutoff."}, "notes": ["Our DFT code strained the relaxed crystal, in LDA."], "caution": "Some of these results are doubtful; see the notes after them.", "structure": {"cell": {"a": 4.968, "c": 10.109}, "sites": [["Li", "2c", "1/3", "2/3", 0.25], ["Sr", "2b", 0, 0, 0], ["Al", "2d", "2/3", "1/3", 0.25], ["F", "12i", 0.0252, 0.3842, 0.6481]], "relaxed_in": "LDA", "starting_structure": "a calculated one from the Materials Project"}, "values": {"bulk_modulus_in_GPa": 73, "shear_modulus_in_GPa": 33, "Young's_modulus_in_GPa": 87}, "notes_on_the_results": {"notes": ["Elastic constants in GPa (atoms relaxed under strains of about 1%, x along a and y in the plane of a and b): C₁₁ = 113, C₁₂ = 47.3, C₁₃ = 55.6, C₃₃ = 111, C₄₄ = 50.8, C₁₅ = 22.7.", "A polycrystal, by Hill's mean: bulk modulus 72.7 GPa, shear modulus 33.2 GPa, Young's modulus 86.5 GPa, Poisson's ratio 0.30. The crystal is so anisotropic that the mean is only a rough guide, since Reuss's and Voigt's bounds put the shear modulus between 27.6 and 38.9 GPa."]}, "run_times": {"this_calculation": ["Our DFT code, LDA relaxation in a fixed cell for the elastic constants, 4 runs (18 atoms, 108 k-points, 4 steps): 7 to 13 s each on 16 vCPUs, summing to 37 s.", "Our DFT code, LDA relaxation in a fixed cell for the elastic constants (18 atoms, 108 k-points, 1 step): 11 s on 4 vCPUs (Intel Xeon).", "Together these used 11 vCPU-minutes."]}}